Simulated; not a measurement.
{"formula": "FeCm3O6", "space_group": "Cmc2_1", "property": "refractive index and optical absorption", "method": {"name": "r²SCAN+U by independent particles, moved to HSE06's gap, without excitons, local fields, phonons or spin–orbit coupling", "program": "dft", "known_error": "We have no test on magnets, and in our tests on 54 other crystals with direct gaps over 1.2 eV, it missed the refractive index measured below the gap by 3% on average."}, "notes": ["In a magnet one shift for all transitions is crude, and those within an ion's own shell, which colour many such crystals, are missing. If p, d or f levels of Cm form a band edge, spin–orbit coupling mixes them, which can brighten a weak or forbidden transition, though not one that parity forbids, and can shrink the spread between polarisations. r²SCAN+U misplaces the f levels of Cm, so the transitions from or to them are unreliable.", "Spin–orbit coupling, which is left out, narrows the band gap by an estimated 0.31 eV, and may move the onsets by as much.", "The onsets share the error of HSE06's gap. We have no test on such magnets, and in our tests on four magnetic dioxides of actinides HSE06 missed the measured gap by 0.3 eV on average.", "The remaining notes are on the crystal's structure and ground state.", "Nearly all the compounds of Cm from which the hull is built are copies of like elements' compounds, so a missing competing phase is likelier than usual.", "In our tests on oxides, the gap in r²SCAN with a U missed measured ones by 0.5 eV on average, and was about as often too wide as too narrow.", "With spin–orbit coupling a gap in r²SCAN+U is usually too narrow, so it needn't be nearer the real one than the gap without.", "r²SCAN+U can choose the wrong magnetic order, or give one to a crystal that really has none."], "caution": "The crystal's structure or ground state is in some doubt; see the notes after the results.", "structure": {"cell": {"a": 9.129, "b": 11.439, "c": 5.575}, "sites": [["Fe", "4a", 0, 0.1925, 0], ["Cm", "4a", 0, 0.396, 0.423], ["Cm", "8b", 0.1917, 0.1059, 0.4678], ["O", "4a", 0, 0.0405, 0.1409], ["O", "4a", 0, 0.2164, 0.6656], ["O", "8b", 0.1569, 0.262, 0.1722], ["O", "8b", 0.1598, 0.4857, 0.6966]], "relaxed_in": "r²SCAN+U (U = 2.5 eV on Fe)", "starting_structure": "a guess, made by putting other elements into another crystal's structure, with its cell estimated from like compounds, by learned potentials and a fit to DFT's volumes"}, "values": {"refractive_index_at_long_wavelengths": 2.13, "electronic_permittivity": 4.53, "refractive_index_at_589_nm": 2.19, "refractive_index_at_589_nm_by_polarisation": {"along a": 2.18, "along b": 2.16, "along c": 2.24}, "birefringence_at_long_wavelengths": 0.061, "birefringence_at_589_nm": 0.078, "abbe_number": 23, "onset_of_direct_absorption_at_1_per_μm_eV": 3.72, "onset_above_band_gap_eV": 0.02, "onset_of_direct_absorption_at_10_per_μm_eV": 4.01, "direct_absorption_at_589_nm_per_μm": 0, "efficiency_of_an_ideal_solar_cell_0.5_μm_thick_by_direct_absorption_percent": 0.5}, "ground_state": {"method": "r²SCAN+U", "program": "dft", "energy_above_hull_meV_per_atom": 1, "magnetic_order": "antiferromagnetic"}, "notes_on_the_results": {"notes": ["Every transition is moved up by 1.37 eV, which makes the least direct gap 3.70 eV, as in HSE06. That is also its band gap.", "The transition across r²SCAN+U's least direct gap is weak: its Kane energy 2|p|²/m is 0.03 eV, as a mean over polarisations (0.09 along a, 0.00 along b and 0.00 along c). The first transition at that point whose mean Kane energy is 1 eV or more lies 2.68 eV higher.", "Some polarisation reaches 1 per μm at 3.70 eV, and at 3.80 eV all of them do, a spread of 0.10 eV. By axis, it is first reached at 3.70 eV along a, 3.80 eV along b and 3.74 eV along c.", "Up to 11 eV, the mean ε₂, smoothed by 0.1 eV, has peaks of 2.5 at 4.5 eV, 4.5 at 7.7 eV and 4.3 at 8.9 eV.", "The remaining notes are on the crystal's structure and ground state.", "The ground state's band edges weren't searched for again with spin–orbit coupling, so its gap with that may be too wide."]}, "run_times": {"this_property": ["HSE06 single point with band energies (40 atoms, 18 k-points, bands at 6 k-points, spin-polarised): 17 min on 32 vCPUs (Intel Xeon).", "r²SCAN+U single point with independent-particle optics, 2 runs (40 atoms, 64 k-points, spin-polarised): 3.1 min (1 k-point for the optics, 222 empty bands) and 1.7 h (287 empty bands, k·p interpolation between the k-points) on 16 vCPUs (Intel Xeon).", "Together these used 37 vCPU-hours."]}}